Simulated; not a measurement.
{"formula": "SrTiGe2O7", "space_group": "C2", "property": "relaxed structure and formation energy", "method": {"name": "r²SCAN", "program": "dft", "known_error": "On oxides and halides in our tests, it missed measured formation enthalpies by 0.07 eV per atom and volumes by 1% on average. Its competing phases and elements may have used any of our builds. Put on one zero, their energies agreed within 0.13 meV per atom in nine of ten, but about one magnetic run in fifty ended in another state."}, "notes": ["A learned potential took the relaxation's first steps, and DFT finished it. No distortion of lower symmetry was looked for, except any that an order of spins or orbitals brings, so the crystal may be unstable against one.", "The hull is built from a list of measured and predicted phases of these elements, in the same method. Most of those were relaxed by a learned potential and then loosely by DFT, which in a few left the potential's cell as it was.", "In our tests the cohesive energies of 22 transition metals missed by 0.4 eV per atom on average, and a compound carries its elements' errors in proportion.", "A label such as O1 counts that element's sites, in the structure's order.", "Our list of phases has no other structure of this formula, so none was compared.", "In a wide-gap oxide of Ti, V, Nb, Ta, Mo or W, the gap in r²SCAN is typically 0 to 15% below the measured edge of absorption, by our tests."], "values": {"formation_energy_eV_per_atom": -2.519, "energy_above_hull_meV_per_atom": 56, "cohesive_energy_eV_per_atom": 5.62, "band_gap_eV": 3.48, "gap_is_direct": true, "least_direct_gap_eV": 3.48, "density_g_per_cm3": 4.63, "volume_Å3_per_atom": 12.81, "magnetic_order": "none", "dimensions_of_bonding": 3, "is_polar": true, "nearest_neighbours_Å": {"Ge–O": 1.72, "Ti–O": 1.9, "Sr–O": 2.39}, "neighbours": {"Sr": "8 O (4 at 2.39 to 2.40 and 4 at 2.80 to 2.82 Å)", "Ti": "6 O (2 at 1.90, 2 at 1.94 and 2 at 2.10 Å) [TiO₆ octahedron, uneven bonds, angles 81 to 103°]", "Ge": "4 O (1 at 1.72, 2 at 1.76 and 1 at 1.80 Å) [GeO₄ tetrahedron, angles 99 to 121°]", "O1": "2 Ge at 1.80 Å (131° apart) and 2 Sr at 2.82 Å", "O2 and O4": "1 Ge at 1.72 to 1.76 Å, 1 Ti at 1.90 to 2.10 Å (Ge–O–Ti 129 to 138°) and 1 Sr at 2.39 to 2.40 Å", "O3": "1 Ge at 1.76 Å, 1 Ti at 1.94 Å (Ge–O–Ti 156°) and 1 Sr at 2.80 Å"}, "shortest_distances_of_other_pairs_Å": {"Ge–Ge": 3.27, "Sr–Ge": 3.27, "Ti–Ge": 3.42, "Sr–Ti": 3.53}, "lowest_mixture_of_other_formulas": [{"formula": "SrTiGeO5", "space_group": "P2_1/c", "share_of_atoms": 0.727, "formation_energy_eV_per_atom": -2.858, "structure_is_from": "the Materials Project"}, {"formula": "GeO2", "space_group": "P4_2/mnm", "share_of_atoms": 0.273, "formation_energy_eV_per_atom": -1.818, "structure_is_from": "the Materials Project"}], "energy_above_that_mixture_meV_per_atom": 56}, "structure": {"cell": {"a": 7.033, "b": 8.495, "c": 4.776, "beta": 98.83}, "sites": [["Sr", "2a", 0, 0, 0], ["Ti", "2a", 0, 0.5842, 0], ["Ge", "4c", 0.2214, 0.2637, 0.4328], ["O", "2b", 0, 0.1758, 0.5], ["O", "4c", 0.1222, 0.7705, 0.2539], ["O", "4c", 0.166, 0.4348, 0.2293], ["O", "4c", 0.2027, 0.6168, 0.7837]], "relaxed_in": "r²SCAN", "before_relaxation": {"source": "a calculated one from the Alexandria database", "space_group": "C2", "cell": {"a": 7.093, "b": 8.652, "c": 4.827, "beta": 99.06}, "sites": [["Sr", "2a", 0, 0, 0], ["Ti", "2a", 0, 0.5873, 0], ["Ge", "4c", 0.2206, 0.2677, 0.4297], ["O", "2b", 0, 0.1789, 0.5], ["O", "4c", 0.1203, 0.7744, 0.2587], ["O", "4c", 0.1635, 0.4394, 0.2298], ["O", "4c", 0.2061, 0.6232, 0.7923]]}}, "notes_on_the_results": {"notes": ["Through its 8 O, Sr shares edges with 3 Ti and 2 Ge, and corners with 2 Sr and 6 Ge. Through its 6 O, Ti shares edges with 3 Sr, and corners with 6 Ge. Through its 4 O, Ge shares an edge with 1 Sr, and corners with 3 Sr, 3 Ti and 1 Ge (Ge–O–Ge 131°).", "The formation energy is relative to fcc Sr (ferromagnetic in r²SCAN, unlike the real metal; the moments lower that metal by about 8 meV per Sr atom), ω-Ti (lower in r²SCAN than its usual form), diamond Ge and O₂ molecules.", "No moments survive from a start with parallel spins.", "The band gap is direct, at Γ. The conduction bands are as low at a point near k = (0.46, 0, −0.51), to within 0.01 eV. Here k is in the reciprocal axes of the conventional cell."]}, "run_times": {"relaxation_and_ground_state": ["The learned potential PET-MAD, first guess at the structure, which DFT may not use (11 atoms): 15 s on 4 vCPUs (AMD EPYC).", "r²SCAN single point, 2 runs (11 atoms): 21 s (75 k-points, spin-polarised) and 23 s (288 k-points) on 4 vCPUs (AMD EPYC).", "r²SCAN relaxation (11 atoms, 75 k-points, 6 steps): 21 s on 4 vCPUs (AMD EPYC).", "r²SCAN single point with band energies, 2 runs (11 atoms, 75 k-points): 10 s (bands at 15 k-points) and 29 s (bands at 115 k-points) on 4 vCPUs (AMD EPYC).", "Together these used 7.9 vCPU-minutes."]}}